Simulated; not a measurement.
{"formula": "Rb3TlIn2O6", "space_group": "C2/m", "property": "band gap", "method": {"name": "HSE06, without phonons or spin–orbit coupling, but for the values that name the coupling", "program": "dft", "known_error": "In our tests on 31 oxides and halides of Zn, Cd, Ga, In, Ge, Sn or Sb, HSE06's gap was nearly always narrower than the measured one, by 0.55 eV on average."}, "notes": ["HSE06's band edges were sought on its k-mesh, at points where the ground state's bands lie at or near their edges, and where its own levels pointed to a narrower gap. So a place that symmetry doesn't fix is usually taken from those bands, and is only rough.", "The change that spin–orbit coupling makes to the gap is from HSE06 made self-consistent with it.", "Coordinates of k are in the reciprocal axes of the conventional cell."], "structure": {"cell": {"a": 5.872, "b": 10.173, "c": 6.693, "beta": 107}, "sites": [["Rb", "2a", 0, 0, 0], ["Rb", "4g", 0, 0.3351, 0], ["Tl", "2d", 0, 0.5, 0.5], ["In", "4h", 0, 0.1668, 0.5], ["O", "4i", 0.214, 0, 0.6774], ["O", "8j", 0.2322, 0.3272, 0.6783]], "relaxed_in": "r²SCAN", "starting_structure": "a calculated one from the Alexandria database"}, "values": {"band_gap_eV": 2.84, "gap_type": "indirect", "valence_top_at": "near k = (0.35, 1, −0.05)", "conduction_bottom_at": "Γ", "least_direct_gap_eV": 2.94, "least_direct_gap_at": "Γ", "band_gap_with_spin_orbit_eV": 2.84, "least_direct_gap_with_spin_orbit_eV": 2.93}, "ground_state": {"method": "r²SCAN", "program": "dft", "energy_above_hull_meV_per_atom": 2, "band_gap_eV": 2.03, "band_gap_with_spin_orbit_eV": 2.03, "magnetic_order": "none"}, "run_times": {"this_property": ["HSE06 single point with band energies, 2 runs (12 atoms): 13 s (48 k-points, bands at 5 k-points) and 15 s (3×3×3 k-mesh, bands at 1 k-point) on 16 vCPUs.", "HSE06+SOC single point with band energies (12 atoms, 3×3×3 k-mesh, bands at 1 k-point): 48 s on 16 vCPUs (AMD EPYC).", "Together these used 20 vCPU-minutes."]}}